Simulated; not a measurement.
{"formula": "Ca2ZnP2", "space_group": "P2_1/c", "property": "band gap under pressure", "method": {"name": "r²SCAN, from cells of slightly less and more volume with the shape and atoms relaxed, at 0 K", "program": "dft", "known_error": "In our tests of r²SCAN on nine mostly stiff crystals without moments, the gap's dE/d ln V was on average 1.0 eV from the measured one and its dE/dP 7 meV per GPa, though a soft crystal's error per GPa can be many times that."}, "notes": ["The remaining notes are on the crystal's structure and ground state.", "The gap in r²SCAN is typically 20 to 30% too narrow, by our tests."], "values": {"gap_slope_with_pressure_meV_per_GPa": -27.5, "gap_slope_with_log_volume_eV": 1.63, "least_direct_gap_slope_with_log_volume_eV": 1.63, "hydrostatic_bulk_modulus_GPa": 59.3}, "structure": {"cell": {"a": 8.564, "b": 7.24, "c": 7.089, "beta": 94.09}, "sites": [["Ca", "4e", 0.0855, 0.2397, 0.0157], ["Ca", "4e", 0.3433, 0.6921, 0.974], ["Zn", "4e", 0.3772, 0.0899, 0.8351], ["P", "4e", 0.1355, 0.5635, 0.2484], ["P", "4e", 0.3923, 0.1043, 0.2039]], "relaxed_in": "r²SCAN", "starting_structure": "a calculated one from the Alexandria database"}, "ground_state": {"method": "r²SCAN", "program": "dft", "energy_above_hull_meV_per_atom": 30, "band_gap_eV": 1.55, "magnetic_order": "none"}, "notes_on_the_results": {"notes": ["With 2% less and more volume (steps of 0.02 in ln V), and the shape and atoms relaxed, the pressure changes by +1.23 and −1.14 GPa, which is a bulk modulus of 59.3 GPa. Each 1% of volume changes a by 0.37%, b by 0.30% and c by 0.34%, and the angles too.", "The r²SCAN gap changes by −34 meV when squeezed and by +31 meV when stretched, so dE/d ln V is 1.63 eV and dE/dP is −27.5 meV per GPa.", "The gap stays direct, so the least direct gap has nearly the same slope.", "The remaining notes are on the crystal's structure and ground state.", "The crystal lies 30 meV per atom above another structure of this formula, one built by analogy with a form of Ca₂CdP₂, in space group Cmc2_1."]}, "run_times": {"this_property": ["r²SCAN relaxation in a fixed cell, 7 runs (20 atoms, 96 k-points): from 11 s (2 steps) to 30 s (4 steps) on 16 vCPUs (AMD EPYC), summing to 2.5 min.", "r²SCAN single point with band energies, 3 runs (20 atoms, 24 k-points, bands at 34 k-points): 9 to 10 s each on 16 vCPUs (AMD EPYC), summing to 28 s.", "Together these used 47 vCPU-minutes."]}}